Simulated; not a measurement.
{"title": "A matched pair for the selective deposition of Mo: MoCl₅, with thiophene as the inhibitor, on W(110) and on Si₃N₄", "precursor": "MoCl₅ [molybdenum pentachloride]", "inhibitor": "thiophene", "series": ["Selective deposition: each precursor, after thiophene, on two surfaces. The first is bare W(110), and the second is amorphous Si₃N₄ with 4.3 NH₂ and 4.3 NH per nm²", "Selective deposition: MoCl₅ [molybdenum pentachloride], after each inhibitor, on two surfaces. The first is bare W(110), and the second is amorphous Si₃N₄ with 4.3 NH₂ and 4.3 NH per nm²"], "method": "Plane-wave PAW DFT, on periodic slabs. Learned potentials quenched any glass and proposed the poses and paths, and r²SCAN+rVV10 refined the lowest, so it gives the structures, bond lengths and charges. The other functionals' energies are single points on those structures, with hybrids only where the slab has a gap. A lower pose or path may exist, and only a few sorts of first reaction were searched. On a layer those were up to three sorts at what is left of the surface, and one attack on the inhibitor.", "known_errors": "Such calculations failed our test of whether they predict a measured selectivity. A kinetic rule, which we fixed beforehand, turned their energies into a call of growth on one surface, on the other, or with no selectivity. It was right for 22 of 50 published cases (44%), where always saying “no selectivity” is right for 25. Of the 25 selective cases it got 6 and had 3 backwards, and it called 9 of the other 25 selective. Where all the functionals agreed it was right for 19 of 38. On 24 further cases it got 11, as does that same guess. This tests the slabs, the energies and that rule together, and says nothing of any one energy's accuracy. The simpler comparisons of rates that are given here weren't tested themselves, and neither they nor the methods' agreement should be read as a forecast of whether or where a film grows. Each surface is one small, ideal patch, which is taken to stay as it is. A rate is that of the most reactive site that was found, however scarce, so a face with few such sites can seem as reactive as one with many. Steps, grain boundaries, dirt, later reactions, the precursor's decomposition in the gas and the growth of nuclei are left out, so a ratio of first steps' rates isn't a film's selectivity. This method's transition states missed our check against measurements: r²SCAN+rVV10 put 18 of 19, mostly of small molecules on silicon and metals, lower against the gas than experiments do, and was off by 0.38 eV on average (76% of their mean size, or 3.7 decades in a rate at 250 °C), and rev-vdW-DF2 by 0.30 eV (59%). A second check judged r²SCAN+rVV10's mean errors by pass marks that we fixed beforehand. Its measurements are mostly of small molecules, and its desorptions mostly of weakly bound ones, near 200 K. The 55 free-energy barriers to desorption from metals were 22% off, mostly too high, which passes, but is no better than guessing one value for all (rev-vdW-DF2 was 30% off, mostly too low, and misses). Without Au and Ag r²SCAN+rVV10's error is 32%, which would miss. The 31 on bare oxides and graphite were 18% off, which passes (rev-vdW-DF2 was 29% off, and misses). The 20 prefactors of desorption were 1.5 decades off, mostly too high, which only just passes, but is no better than guessing one value for all. The 16 free-energy barriers to a first reaction on metals were 26% off, mostly too low, which misses (rev-vdW-DF2 was 26% off, mostly too low, and misses). The 14 free-energy barriers to a layer's decomposition on metals were 51% off, mostly too high, which misses, and is no better than guessing one value for all (rev-vdW-DF2 was 50% off, and misses). The worst was four times too high, in a perfect layer that left its fragments no free site, and 3 more layers gave no value. The 10 chances that a precursor reacts at a collision were 4.2 decades off, too high in 8, which misses, and is no better than guessing one value for all (rev-vdW-DF2 was 4.0 decades off, too high in 8, and misses). About half of those references are our estimates from the dose that saturates a face, whereas the calculation is for its best site. The 12 chances that H₂ or CH₄ reacts at a collision with a metal were 1.6 decades off, too high in 12, which passes (rev-vdW-DF2 was 1.0 decades off, too high in 10, and passes). The 43 full layers' densities were 27% off, which misses. On metals the outcome was right for 42 of 43 molecules that react on heating, and 18 of 27 that leave whole, which misses. Another 5 of its slowest cases hadn't ended. No rate was checked for a precursor of Mo, Ru or Hf, on a native oxide, or for any precursor on a layer. The Si₃N₄ slab isn't in its lowest form. The values here count from the slab as it was prepared, unless they say otherwise.", "definitions": "Energies are electronic ones, in eV, with no zero-point term. A binding energy, a top and a reaction energy count from the surface and the molecule apart, and are negative where they lie lower. A reaction's top is its highest saddle, or what stands in for one, and its products may lie higher still. Its barrier is that top above the whole molecule's bound state, as it's given. No barrier was searched between that state and the gas or a path's start, so the desorption barrier is taken as the binding's size. A reaction's values are those of the site where its path was followed, and its product may lie lower at another. A table of the fastest reaction's rates takes each method's own fastest at each temperature. But on a layer each reaction's way in from the gas was followed too, and gives the top where it's the harder step. A star marks what is bound to the surface, and ·H a molecule or ligand that has taken up a hydrogen.", "rates": {"about": "Rates are by transition-state theory, from each named method's energies on r²SCAN+rVV10's structures, with a value for each temperature. The spread is the range of the methods' logarithms. rev-vdW-DF2 and optB88-vdW are close kin, so their agreement shows little. Gases are ideal, with their translation, rigid rotation, symmetry number and spin. Calculated vibrations are r²SCAN+rVV10's harmonic ones, of the whole molecule and of the surface's light atoms that it engages. A small imaginary one counts as real, and any under 50 cm⁻¹ is raised to that. Vibrations from the clean face are r²SCAN+rVV10's harmonic ones for the same sort of state without the inhibitor, so they leave out any entropy that crowding takes. Estimated vibrations come from a rule of ours, which turns a gas's rigid motions into soft vibrations and is fitted to calculated ones, so their prefactors are only typical ones. On 919 calculated states, most of them outside that fit, it misses the free energy's thermal part by 12% on average (about 13-fold in a rate at 280 °C), and by far more with bulky ligands, so it's shifted to match a like calculated state where there is one. Every site is taken to cover 0.2 nm², to match the calculated one, to ignore its neighbours and to trap each molecule that strikes it while it's empty. Desorption follows from that by detailed balance. “At once” marks a constant over kT/h, about 10¹³ s⁻¹, where this theory fails and no spread is given. A reaction's rate is how fast an unreacted site is converted for good, if that were its only reaction. A product can fall back until its by-product leaves, or until a further step uses it up, which is assumed to take a second. Only the time that a site spends unreacted is counted, so a rate can exceed that step's. A reaction with no barrier, whose product lies below the bound molecule, is taken straight from the gas, with no wait as that molecule, so its rate is an upper limit. An H atom that splits off an arriving molecule on a metal is assumed not to return. The rate includes the wait for a molecule, so it can't exceed the collisions, and methods that all reach that limit may still differ on the barrier. Tunnelling, other conformers and a weakly bound molecule's free gliding are left out, so the spread isn't the whole error. These are single steps on an ideal face, and not rates of growth.", "celsius": [250, 400, 550], "pressures_Pa": {"inhibitor": 100}}, "surfaces": {"W(110)": {"is": "bare W(110)", "work_function_eV": {"r²SCAN+rVV10": 4.99}}, "Si₃N₄": {"is": "amorphous Si₃N₄ with 4.3 NH₂ and 4.3 NH per nm²", "note": "This is one patch of 1.2 nm² of one glass, whose sites differ from each other and from other patches'. Its top has tetrahedra that share an edge, which may be unusually reactive.", "slab's_band_edges_from_the_vacuum_eV": {"r²SCAN+rVV10": {"highest_filled": -4.53, "lowest_empty": -0.76}, "HSE06-D3(BJ)": {"highest_filled": -5.15, "lowest_empty": -0.75}}}}, "precursor_on_the_clean_surfaces": {"W(110)": {"cell": "1.13 nm², 64 atoms before the gas, 3×3 k-points and 510 eV", "doubts": ["Some of these results are doubtful; see the notes after them."], "whole_molecule": {"held_by": "4 bonds between its Mo and the face's W and 6 bonds between its Cl and the face's W", "shortest_distances_Å": {"its Mo to the face's W": 2.74, "its Cl to the face's W": 2.42}, "its_most_stretched_bond": "Mo–Cl, by 18%", "bader_charge_of_the_bound_molecule_e": -1.73, "binding_energy_eV": {"r²SCAN+rVV10": -6.79, "rev-vdW-DF2": -6.19, "optB88-vdW": -6.05, "spread": "0.74 eV (11%)"}, "vibrations": "calculated", "desorption": {"log10_prefactor_per_second_at_400_C": 18.0, "log10_rate_constant_per_second": {"r²SCAN+rVV10": [-46.1, -31.8, -22.7], "rev-vdW-DF2": [-40.3, -27.3, -19.1], "optB88-vdW": [-39.0, -26.3, -18.2], "spread": [7.1, 5.5, 4.5]}}}, "fastest_reaction_by_r²SCAN+rVV10_at_400_C": {"equation": "MoCl₅ → MoCl₄* + Cl*", "doubts": ["Some of these results are doubtful; see the notes after them."], "sort": "scission of its Mo–Cl bond", "lengths_at_its_top_Å": {"Mo–Cl, parting": 2.69}, "bader_charge_of_the_gas's_atoms_at_its_end_e": -1.92, "vibrations": "calculated", "log10_prefactor_per_second_at_400_C": 12.5, "notes_on_the_results": {"doubts": ["By r²SCAN+rVV10 at 400 °C its product mostly falls back, so its rate rests on the assumed further step, and would be higher if that is quicker, as when its parts move apart on the metal or one of them desorbs."]}}, "notes_on_the_results": {"doubts": ["The search for poses also met a reacted state (MoCl₅ → MoCl₃* + Cl* + Cl*) at about -7.4 eV in r²SCAN+rVV10, below the bound molecule and every product on the surface that is given. No path to it is given, so the molecule may be held more firmly than these values and rates suggest."]}}, "Si₃N₄": {"cell": "1.16 nm², 105 atoms before the gas, 1×1 k-points and 510 eV", "doubts": ["Some of these results are doubtful; see the notes after them."], "whole_molecule": {"held_by": "1 bond between its Mo and the face's N and 2 hydrogen bonds between its Cl and the face's H", "shortest_distances_Å": {"its Mo to the face's N": 1.88, "its Cl to the face's H": 2.08}, "its_most_stretched_bond": "Mo–Cl, by 10%", "bader_charge_of_the_bound_molecule_e": -0.68, "binding_energy_eV": {"r²SCAN+rVV10": -2.49, "rev-vdW-DF2": -2.27, "optB88-vdW": -2.47, "HSE06-D3(BJ)": -2.83, "spread": "0.56 eV (22%)"}, "vibrations": "calculated", "desorption": {"log10_prefactor_per_second_at_400_C": 18.3, "log10_rate_constant_per_second": {"r²SCAN+rVV10": [-4.3, 0.8, 3.9], "rev-vdW-DF2": [-2.2, 2.4, 5.2], "optB88-vdW": [-4.1, 0.9, 4.1], "HSE06-D3(BJ)": [-7.5, -1.8]}}}, "fastest_reaction_by_r²SCAN+rVV10_at_400_C": {"equation": "N–H* + MoCl₅ → N–MoCl₄* + HCl", "sort": "exchange of its Cl with the face's N–H", "lengths_at_its_top_Å": {"N–H, parting": 3.25, "Mo–Cl, parting": 3.53, "Mo–N, forming": 1.92}, "vibrations": "calculated", "log10_prefactor_per_second_at_400_C": 12.4, "notes_on_the_results": {"doubts": ["At its path's end the HCl has given its proton to another atom, so its desorption energy includes its forming again."]}}, "other_reactions": [{"equation": "MoCl₅ → MoCl₅*, with new covalent bonds", "notes_on_the_results": {"doubts": ["At 400 °C its product mostly falls back."]}}], "notes_on_the_results": {"doubts": ["One of the face's protons moved to, or well towards, another atom under the bound molecule. The binding includes that, and no barrier to it was searched for."]}}}, "inhibitor_on_the_clean_surfaces": {"W(110)": {"cell": "1.13 nm², 64 atoms before the gas, 3×3 k-points and 510 eV", "whole_molecule": {"held_by": "6 bonds between its C and the face's W and 1 bond between its S and the face's W", "shortest_distances_Å": {"its C to the face's W": 2.17, "its S to the face's W": 2.47}, "its_most_stretched_bond": "C–C, by 8%", "bader_charge_of_the_bound_molecule_e": -1.09, "binding_energy_eV": {"r²SCAN+rVV10": -3.07, "rev-vdW-DF2": -2.73, "optB88-vdW": -2.54, "spread": "0.53 eV (17%)"}, "vibrations": "calculated", "desorption": {"log10_prefactor_per_second_at_400_C": 17.8, "log10_rate_constant_per_second": {"r²SCAN+rVV10": [-11.1, -4.6, -0.6], "rev-vdW-DF2": [-7.8, -2.0], "optB88-vdW": [-6.0, -0.7, 2.7]}}}, "fastest_reaction_by_r²SCAN+rVV10_at_400_C": {"equation": "thiophene → C₄H₄S*, with its ring open", "doubts": ["Some of these results are doubtful; see the notes after them."], "sort": "scission of its C–S bond", "lengths_at_its_top_Å": {"C–S, parting": 1.85}, "bader_charge_of_the_gas's_atoms_at_its_end_e": -1.67, "barrier_eV": {"r²SCAN+rVV10": 0.08, "rev-vdW-DF2": 0.08, "optB88-vdW": 0.07, "spread": "0.01 eV"}, "top_eV": {"r²SCAN+rVV10": -3.0, "rev-vdW-DF2": -2.65, "optB88-vdW": -2.47, "spread": "0.53 eV (18%)"}, "reaction_energy_eV": {"r²SCAN+rVV10": -4.71, "rev-vdW-DF2": -4.19, "optB88-vdW": -3.97, "spread": "0.74 eV (16%)"}, "vibrations": "calculated", "log10_prefactor_per_second_at_400_C": 12.8, "notes_on_the_results": {"doubts": ["Its saddle is very loose, or another motion's."]}}, "log10_rate_of_the_fastest_reaction_per_site_per_second": {"r²SCAN+rVV10": [5.4, 5.3, 5.3], "rev-vdW-DF2": [5.4, 5.3, 5.3], "optB88-vdW": [5.4, 5.3, 5.3], "spread": [0.0, 0.0, 0.0]}, "other_reactions": [{"equation": "thiophene → C₄H₃S* + H*, by C–H scission", "r²SCAN+rVV10": {"reaction_energy_eV": -3.32}}]}, "Si₃N₄": {"cell": "1.16 nm², 105 atoms before the gas, 1×1 k-points and 510 eV", "whole_molecule": {"held_by": "no bond or hydrogen bond, going by distances", "shortest_distances_Å": {"its H to the face's N": 2.52}, "bader_charge_of_the_bound_molecule_e": -0.01, "binding_energy_eV": {"r²SCAN+rVV10": -0.55, "rev-vdW-DF2": -0.49, "optB88-vdW": -0.62, "HSE06-D3(BJ)": -0.67, "ωB97M-V": -0.61, "spread": "0.18 eV (33%)"}, "vibrations": "calculated", "desorption": {"log10_prefactor_per_second_at_400_C": 15.4, "log10_rate_constant_per_second": {"r²SCAN+rVV10": [11.4, 12.3, 12.9], "rev-vdW-DF2": [12.0, 12.8, "at once"], "optB88-vdW": [10.8, 11.8, 12.5], "HSE06-D3(BJ)": [10.3, 11.5, 12.2], "ωB97M-V": [10.8, 11.9, 12.5], "spread": [1.7, null]}}}, "reactions": "None was found, of the sorts that are searched."}}, "inhibitor_layers": {"W(110)": {"form": "a layer of C₄H₄S from thiophene, held by S–W and C–W bonds (thiophene → C₄H₄S*)", "molecules_in_the_cell": 4, "molecules_per_nm2": 2.7, "height_Å": 3.0, "bonds_to_the_face": {"C–W": {"for_each_molecule": 6.8, "mean_Å": 2.32}, "S–W": {"for_each_molecule": 3.0, "mean_Å": 2.5}}, "share_of_the_face_hidden_from_above": 0.85, "widest_opening_from_above_Å": 2.5, "widest_opening_with_one_missing_Å": 3.8, "energy_of_adding_the_first_eV": {"r²SCAN+rVV10": -4.52, "rev-vdW-DF2": -4.1, "optB88-vdW": -3.91, "spread": "0.61 eV (13%)"}}, "Si₃N₄": {"no_layer": "No layer was built, since by r²SCAN+rVV10 the whole molecule leaves within a second even at 100 °C, and no reaction that was found would leave a lasting product within an hour at 1 kPa and up to 400 °C."}}, "precursor_on_a_full_layer": {"W(110)": {"cell": "1.48 nm², with 120 atoms in the slab and its layer, 2×2 k-points and a cutoff of 510 eV", "doubts": ["Some of these results are doubtful; see the notes after them."], "not_searched": ["No further reaction was searched, since in the learned potential the precursor reacts freely with the face itself."], "whole_molecule": {"held_by": "the charge that it has traded with the surface, with no bond or hydrogen bond, going by distances", "shortest_distances_Å": {"its Mo to an inhibitor's S": 3.48}, "height_of_its_Mo_above_the_undisturbed_layer's_highest_heavy_atom_Å": 2.8, "bader_charge_of_the_bound_molecule_e": -0.85, "binding_energy_eV": {"r²SCAN+rVV10": -1.93, "optB88-vdW": -1.72}, "vibrations": "estimated", "desorption": {"log10_prefactor_per_second_at_400_C": 16.8, "log10_rate_constant_per_second": {"r²SCAN+rVV10": [-0.4, 3.5, 5.9], "rev-vdW-DF2": [3.8, 6.8, 8.6], "optB88-vdW": [5.0, 7.2]}}}, "fastest_reaction_by_r²SCAN+rVV10_at_400_C": {"equation": "MoCl₅ → its products* (Mo–Cl parted)", "doubts": ["Some of these results are doubtful; see the notes after them."], "sort": "the reaction of a pose as DFT relaxed it", "reaction_energy_eV": {"r²SCAN+rVV10": -2.05, "rev-vdW-DF2": -1.63, "optB88-vdW": -1.83, "spread": "0.42 eV (20%)"}, "vibrations": "estimated", "notes_on_the_results": {"doubts": ["No barrier was found on the path to its product. By r²SCAN+rVV10 at 400 °C its product mostly falls back, so its rate rests on the assumed further step, and would be higher if that is quicker.", "That nothing hinders its way from the gas is the learned potential's finding alone."]}}, "log10_rate_of_the_fastest_reaction_per_site_per_second": {"r²SCAN+rVV10": [4.1, 0.7], "rev-vdW-DF2": [0.9, -2.4, -4.5], "optB88-vdW": [2.8, -0.9, -3.3]}, "notes_on_the_results": {"doubts": ["The bound precursor is partly or wholly an ion, with no bond to the face or the layer. Such ions repel, so this binding holds only for about one to a cell, and doesn't show that they would fill the sites. No hybrid checked that transfer of charge, which semilocal functionals tend to overstate."]}}}, "precursor_on_a_layer_with_one_molecule_missing": {"W(110)": {"cell": "1.48 nm², with 111 atoms in the slab and its layer, 2×2 k-points and a cutoff of 510 eV", "not_searched": ["No further reaction was searched, since in the learned potential the precursor reacts freely with the face itself."], "whole_molecule": {"held_by": "bonding of its Cl to the face's W and bonding of its Mo to the face's W", "shortest_distances_Å": {"its Cl to the face's W": 2.47}, "height_of_its_Mo_above_the_undisturbed_layer's_highest_heavy_atom_Å": 0.5, "bader_charge_of_the_bound_molecule_e": -1.59, "binding_energy_eV": {"r²SCAN+rVV10": -4.51, "rev-vdW-DF2": -4.03, "optB88-vdW": -4.03, "spread": "0.48 eV (11%)"}, "vibrations": "estimated", "desorption": {"log10_prefactor_per_second_at_400_C": 18.7, "log10_rate_constant_per_second": {"r²SCAN+rVV10": [-24.0, -14.5, -8.5], "rev-vdW-DF2": [-19.4, -10.9, -5.5], "optB88-vdW": [-19.4, -10.9, -5.5], "spread": [4.6, 3.6, 3.0]}}}, "fastest_reaction_by_r²SCAN+rVV10_at_400_C": {"equation": "MoCl₅ → its products* (Mo–Cl parted)", "doubts": ["Some of these results are doubtful; see the notes after them."], "sort": "the reaction of a pose as DFT relaxed it", "reaction_energy_eV": {"r²SCAN+rVV10": -4.9, "rev-vdW-DF2": -4.39, "optB88-vdW": -4.32, "spread": "0.58 eV (12%)"}, "vibrations": "estimated", "notes_on_the_results": {"doubts": ["No barrier was found on the path to its product, so its rate is an upper limit.", "That nothing hinders its way from the gas is the learned potential's finding alone."]}}, "log10_rate_of_the_fastest_reaction_per_site_per_second": {"r²SCAN+rVV10": [4.1, 4.1, 4.0], "rev-vdW-DF2": [4.1, 4.1, 4.0], "optB88-vdW": [4.1, 4.1, 4.0], "spread": [0.0, 0.0, 0.0]}, "other_reactions": [{"equation": "MoCl₅ → MoCl₄* + Cl*", "r²SCAN+rVV10": {"reaction_energy_eV": -5.74}}]}}, "comparison": {"about": "These are calculated steps on ideal slabs, and no forecast of whether or where a film grows, even where the methods agree. A rule that we built on such steps called 22 of 50 published cases of selective deposition rightly (44%), where always saying “no selectivity” gets 25. What follows comes from the same states as the rates above. The precursor's uptake is how often an empty site gains it for at least a second. Where the bound molecule stays that long, every collision is assumed to count, less any that a calculated saddle before that state turns back. Otherwise it's the collisions times the chance of its likeliest reaction that leaves its central atom there. It has a range where a product can fall back or carry that atom off, or where the whole molecule, if it ignored its neighbours, would fill most sites but leaves within a second, as the further step that uses that state up takes a second or no time. Where r²SCAN+rVV10 has a by-product leave within that second, its calculated exit is the further step, and gives no range. By our own criterion the inhibitor stays where a lone molecule takes the layer's form within 100 s at 100 Pa, and then can't return to the gas within a second. A form that loses an H to a metal, or an acidic one to a bare metallic nitride's N or a metal's adsorbed O (whose hop to the metal is assumed), stays instead unless it's over 0.2 eV uphill in free energy, with that H adsorbed or gone as H₂ at 0.1 Pa, and always where we lack the H's energy. The layer is then taken to be complete, unless heat removes one of its molecules, or takes one over the top of a scission on a metal (other than a β hydrogen's), within a second, which may only thin it, and the precursor then has no rate. Nor has it where a form that wouldn't last crosses such a top, or loses one of two fragments other than H, sooner than it returns to the gas. Otherwise, where no form stays the surface is taken to be clean, though a few molecules may still break there, and where only another form does, whose layer wasn't calculated, the precursor has no rate. A layer is full by our own cut-off on what a further molecule gains, and a missing molecule's site is as it was before the inhibitor came. Further bonds, cross-links and reactions of a molecule's leftover ligands are left out, and only a few sorts of loss were searched. A form that has given off a by-product is assumed not to return, though on a hydroxylated oxide it might, by taking a neighbouring OH's proton.", "the_inhibitor's_fate": {"W(110)": {"note": "These leave out its decomposition, which has no calculated rate.", "r²SCAN+rVV10": ["stays unless it decomposes", "stays unless it decomposes", "stays unless it decomposes"], "rev-vdW-DF2": ["stays unless it decomposes", "stays unless it decomposes", "stays unless it decomposes"], "optB88-vdW": ["stays unless it decomposes", "stays unless it decomposes", "stays unless it decomposes, but may thin as its last molecule goes back"]}, "Si₃N₄": {"r²SCAN+rVV10": ["doesn't stay", "doesn't stay", "doesn't stay"], "rev-vdW-DF2": ["doesn't stay", "doesn't stay", "doesn't stay"], "optB88-vdW": ["doesn't stay", "doesn't stay", "doesn't stay"], "HSE06-D3(BJ)": ["doesn't stay", "doesn't stay", "doesn't stay"], "ωB97M-V": ["doesn't stay", "doesn't stay", "doesn't stay"]}}, "log10_of_the_precursor's_uptake_on_W(110)_over_that_on_Si₃N₄": {"without the inhibitor": {"r²SCAN+rVV10": [0.0, 0.1, 0.5], "rev-vdW-DF2": [0.0, 0.5, "0.4 to 1.4"], "optB88-vdW": [0.0, 0.0]}}, "at_400_C": {"the inhibitor": "By r²SCAN+rVV10, on W(110) the inhibitor stays unless it decomposes, and on Si₃N₄ it doesn't stay. On W(110) no rate is given for the layer's loss by heat or H₂.", "without the inhibitor": "By r²SCAN+rVV10, on W(110) the precursor binds by 6.8 eV and stays, and is assumed to be taken up at every collision, which is an upper limit, as any barrier on its way in is left out. On Si₃N₄ the precursor is taken up by reacting (N–H* + MoCl₅ → N–MoCl₄* + HCl), at about 10^4 s⁻¹. On Si₃N₄ that uptake is an empty site's, but most sites hold the whole molecule, and so react at about 10^2 s⁻¹. Its calculated uptake is within tenfold on the two by all 3 methods. It's over 1 s⁻¹ on both by all 3 methods."}}, "run_times": {"about": "Measured hours of all the calculations that this pair draws on, most of which other records share. A card is a GPU.", "programs": ["dft", "dft", "PET-MAD-S 1.6.0", "simple-dftd3 1.7"], "r²SCAN+rVV10": {"core_hours": 816.84}, "rev-vdW-DF2": {"core_hours": 70.0}, "optB88-vdW": {"core_hours": 80.71}, "HSE06-D3(BJ)": {"core_hours": 0.11, "card_hours": 0.07}, "ωB97M-V": {"core_hours": 0.26, "card_hours": 0.01}, "searches, and other runs": {"core_hours": 138.84, "card_hours": 0.12}}}